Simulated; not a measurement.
{"formula": "In2HfI6", "space_group": "R-3", "property": "relaxed structure and formation energy", "method": {"name": "r²SCAN+rVV10", "program": "our DFT code", "known_error": "On layered crystals in our tests, it missed measured formation enthalpies by 0.08 eV per atom and volumes by 1.9% on average. Its competing phases and elements may have used any of our builds. Put on one zero, their energies agreed within 0.13 meV per atom in nine of ten, but about one magnetic run in fifty ended in another state."}, "notes": ["The values with spin–orbit coupling rest on a further run, with no atom moved. All the others leave it out. In our tests on six compounds, our DFT code and VASP differed by 0.01 eV per atom on average in the coupling's effect on the formation energy.", "The hull is built from a list of measured and predicted phases of these elements, in the same method. Most of those were relaxed by a learned potential and then loosely by DFT, which in a few left the potential's cell as it was.", "In our tests the cohesive energies of 22 transition metals missed by 0.4 eV per atom on average, and a compound carries its elements' errors in proportion.", "The formation energy is relative to fcc In, hcp Hf and solid I₂.", "The gap of a halide in r²SCAN+rVV10 is typically 25 to 35% too narrow, by our tests.", "With spin–orbit coupling a gap in r²SCAN+rVV10 is usually too narrow, so it needn't be nearer the real one than the gap without."], "caution": "Some of these results are doubtful; see the notes after them.", "values": {"formation_energy_eV_per_atom": -0.81, "energy_above_hull_meV_per_atom": 12, "cohesive_energy_eV_per_atom": 3.11, "band_gap_eV": 1.98, "gap_is_direct": false, "least_direct_gap_eV": 2.08, "density_g_per_cm3": 5.42, "volume_Å3_per_atom": 39.78, "magnetic_order": "none", "formation_energy_with_spin_orbit_eV_per_atom": -0.793, "band_gap_with_spin_orbit_eV": 1.87, "least_direct_gap_with_spin_orbit_eV": 2.01, "dimensions_of_bonding": 2, "is_polar": false, "nearest_neighbours_Å": {"Hf–I": 2.84, "In–I": 3.42}, "neighbours": {"In": "6 I (3 at 3.42 and 3 at 3.46 Å)", "Hf": "6 I at 2.84 Å [HfI₆ octahedron]", "I": "1 Hf at 2.84 Å and 2 In at 3.42 and 3.46 Å"}, "lowest_mixture_of_other_formulas": [{"formula": "HfI4", "space_group": "C2/c", "share_of_atoms": 0.556, "formation_energy_eV_per_atom": -1.024, "structure_is_from": "the Materials Project"}, {"formula": "InI", "space_group": "Cmcm", "share_of_atoms": 0.444, "formation_energy_eV_per_atom": -0.522, "structure_is_from": "the Materials Project"}], "energy_above_that_mixture_meV_per_atom": -9}, "structure": {"cell": {"a": 8.019, "c": 19.287}, "sites": [["In", "6c", 0, 0, 0.2969], ["Hf", "3a", 0, 0, 0], ["I", "18f", 0.0751, 0.3202, 0.0847]], "relaxed_in": "r²SCAN+rVV10", "before_relaxation": {"source": "a calculated one, made by putting other elements into a structure from the Materials Project or the Crystallography Open Database and relaxing it with the learned potential PET-OMat", "space_group": "R-3", "cell": {"a": 8.335, "c": 22.32}, "sites": [["In", "6c", 0, 0, 0.3329], ["Hf", "3a", 0, 0, 0], ["I", "18f", 0.0013, 0.2793, 0.0752]]}}, "notes_on_the_results": {"notes": ["DFT reaches this structure both by itself and after a learned potential has taken the relaxation's first steps. No distortion of lower symmetry was looked for, except any that an order of spins or orbitals brings, so the crystal may be unstable against one.", "The crystal's relaxation moved far from the starting structure.", "Through its 6 I, In shares edges with 3 In and 3 Hf. Through its 6 I, Hf shares edges with 6 In.", "The strongest bonds, judged by their lengths, form layers, and the shortest contact between those is I–I at 4.03 Å.", "The crystal lies 12 meV per atom above another structure of this formula, one from OQMD in space group P2_1/c. That structure has a formation energy of −0.823 eV per atom and 38.9 Å³ per atom, and is listed with 18 atoms in its primitive cell. On its own mesh of k-points, that structure's gap is 1.8 eV in r²SCAN+rVV10.", "No moments survive from a start with parallel spins.", "The band gap is indirect, from the zone-boundary point k = (0, 0, 1.5) to Γ. The least direct gap lies at the zone-boundary point k = (0, 0.5, 1). Here k is in the reciprocal axes of the conventional cell."]}, "run_times": {"relaxation_and_ground_state": ["Our DFT code, r²SCAN+rVV10 single point, 3 runs (9 atoms): from 6 s (16 k-points) to 21 s (3×3×3 k-mesh, spin-polarised) on 4 vCPUs (Intel Xeon), summing to 46 s.", "Our DFT code, r²SCAN+rVV10 relaxation, 3 runs (9 atoms): from 8 s (16 k-points, 5 steps) to 20 s (3×3×3 k-mesh, 7 steps) on 4 vCPUs, summing to 47 s.", "Our DFT code, r²SCAN+rVV10 relaxation (9 atoms, 5×5×5 k-mesh, 2 steps): 11 s on 16 vCPUs (Intel Xeon).", "Our DFT code, r²SCAN+rVV10 single point with band energies, 2 runs (9 atoms, 3×3×3 k-mesh): 12 s (bands at 47 k-points) and 13 s (bands at 53 k-points) on 16 vCPUs (Intel Xeon).", "Our DFT code, r²SCAN+rVV10 single point with band energies (9 atoms, 3×3×3 k-mesh, bands at 30 k-points): 10 s on 4 vCPUs (Intel Xeon).", "Our DFT code, r²SCAN+rVV10+SOC single point with band energies, 2 runs (9 atoms, 16 k-points): 8 s (with a search for the band edges over many further k-points) and 9 s (bands at 8 k-points) on 16 vCPUs (Intel Xeon).", "Together these used 21 vCPU-minutes."]}}